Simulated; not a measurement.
{"formula": "Y2MgHf", "space_group": "P4/mmm", "property": "electric field gradients and quadrupole couplings", "method": {"name": "r²SCAN", "program": "dft", "known_error": "These runs use the DFT code's usual PAW data, as the ground state did."}, "notes": ["The gradients are for atoms at rest. Vzz is the tensor's principal value of largest size. A coupling is the size of eQVzz/h, for the isotope's tabulated quadrupole moment Q (Stone, IAEA, INDC(NDS)-0833, 2021).", "Spin–orbit coupling is left out, which can move the gradients at and beside Hf. In our tests it moved some heavy elements' by next to nothing, and Bi's in Bi₂Se₃ by over half.", "The gradients are those of the magnetic state, whose order, uneven filling of the orbitals or slight distortion can give a site a gradient or an asymmetry that the structure's symmetry forbids. Where it makes a site's atoms differ, the largest is given. An NQR line leaves out the hyperfine field of that order, which would split it."], "caution": "Some of these results are doubtful; see the notes after them.", "values": {"sites": {"Y": {"Vzz_1e21_V_per_m2": -3.4, "asymmetry": 0.0}, "Mg": {"Vzz_1e21_V_per_m2": -0.33, "asymmetry": 0.0, "Vzz_axis": "along c", "isotope": "25Mg", "quadrupole_coupling_size_MHz": 1.59, "highest_NQR_line_MHz": 0.476}, "Hf": {"Vzz_1e21_V_per_m2": 14.6, "asymmetry": 0.0, "isotope": "177Hf", "quadrupole_coupling_size_MHz": 1190, "highest_NQR_line_MHz": 255}}}, "structure": {"cell": {"a": 3.434, "c": 9.31}, "sites": [["Y", "2g", 0, 0, 0.2566], ["Mg", "1c", 0.5, 0.5, 0], ["Hf", "1d", 0.5, 0.5, 0.5]], "relaxed_in": "r²SCAN", "starting_structure": "a calculated one from the Alexandria database"}, "ground_state": {"method": "r²SCAN", "program": "dft", "energy_above_hull_meV_per_atom": 94, "magnetic_order": "antiferromagnetic"}, "notes_on_the_results": {"notes": ["At Y and Hf, a coarser mesh of k-points may change the gradient by up to a quarter, or by 0.04 × 10²¹ V/m² where it is small.", "The remaining notes are on the crystal's structure and ground state.", "DFT often gives a metal weak moments that the real one lacks, so this one's may not be real."]}, "run_times": {"this_property": ["r²SCAN single point with electric field gradients (8 atoms, 1,728 k-points, spin-polarised): 4.5 min on 16 vCPUs (Intel Xeon).", "r²SCAN single point with electric field gradients on a coarser k-mesh as a check (8 atoms, 968 k-points, spin-polarised): 2.2 min on 4 vCPUs (Intel Xeon).", "Together these used 80 vCPU-minutes."]}}